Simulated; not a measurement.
{"material": "amorphous SiO₂/largely crystalline HfO₂ with an oxide layer of 75% Gd and 25% Dy", "family": "dipole layers between amorphous silica and largely crystalline hafnia", "design": {"dopant": "Dy", "codopant": "Gd", "share": 75}, "added_cations_1e14_per_cm2": {"Dy": 1.81, "Gd": 5.44}, "method": "Learned potentials made this structure. NEP89 quenched the two films, and PET-MAD relaxed them, and then, with every mass set to 25 u, melted the middle of the stack at 5000 K, held it at 3200 K for 4.5 ps, cooled it to 1400 K in 9 ps and then to 100 K, and relaxed it. r²SCAN in VASP at 420 eV (PAW, Γ point, dipole correction) then relaxed it for up to 12 steps, towards 0.12 eV/Å. Atoms tagged 0 stayed where the potentials put them, and those tagged 2 moved as one body. A threshold shift is the vacuum step of a blank, which is the same stack with a layer of HfO₂, less this stack's. The learned potential is poor for open 4f shells, so it melted Y in place of Dy, and only the DFT relaxation tells the two apart. There Dy is trivalent, with its 4f electrons held in the core, so their levels are left out of the gap. The learned potential is poor for open 4f shells, so it melted Y in place of Gd, and only the DFT relaxation tells the two apart. There Gd is trivalent, with its 4f electrons held in the core, so their levels are left out of the gap. Our DFT code has no PAW file of Eu, Gd or Yb with 4f in the core, so VASP calculated these cells. The undoped ones are our DFT code's.", "check_against_measurements": "This method missed its check: for six elements, differences between mean shifts were 0.32 V off, where 0.25 was allowed and predicting no change gives 0.44. That supports a large change's direction, and not its size. The other quantities are unchecked. Measured with Dy alone, in other stacks: about −0.25 V from a 1 nm cap, of which an unknown share reached the interface (Van Elshocht et al., Journal of Vacuum Science and Technology B 27, 209, 2009). Measured with Gd alone, in other stacks: about −0.35 V from a cap of unknown dose, though +0.11 V without the gate's silicon overlayer (Caraveo-Frescas et al., Applied Physics Letters, 2012).", "limits": "There is no silicon channel, gate metal or fixed charge, and the layer was put at the interface by hand. The potentials have no explicit long-range electrostatics. PET-MAD's energies favour large dipoles more than r²SCAN's do, so it probably exaggerates differences between layers. The slab's free faces can set its gap. The melt's height is fixed by an assumed volume for each oxide, which the added thickness mostly repeats.", "note": "This is one small glass. Its step scatters from glass to glass by 0.6 to 1.2 V, depending on the layer, so only the mean of many is a prediction. A state's shares are of its weight inside VASP's PAW spheres, and another division would give other shares.", "caution": "Some of these results are doubtful; see the notes after them.", "zero_of_the_shifts": "The blank only adds HfO₂ to HfO₂, which should shift nothing, yet its vacuum step lies 0.26 ± 0.05 V from that of the stack with no layer, for an unknown cause. So the zero of these shifts is unsure by about that much, and those from the blank were mostly more negative than the measured ones.", "threshold_shift_of_all_cells_V": {"mean": -0.475, "standard_error": 0.069, "cells": 128, "mean_from_the_stack_with_no_layer": -0.21}, "r2SCAN": {"vacuum_step_hafnia_less_silica_eV": -1.998, "slab_gap_eV": 3.889, "highest_filled_state_shares": {"O": 0.96, "Si": 0.0, "Hf": 0.0, "Gd": 0.03, "Dy": 0.0}, "lowest_empty_state_shares": {"O": 0.14, "Si": 0.0, "Hf": 0.85, "Gd": 0.0, "Dy": 0.0}, "threshold_shift_V": 0.157, "largest_force_left_eV_per_angstrom": 0.17, "dopants": {"Dy": {"effective_coordination_number": 4.94, "oxygen_bond_angstrom": 2.238, "share_of_its_oxygens_on_Si": 0.64, "share_of_its_oxygens_on_Hf": 0.45}, "Gd": {"effective_coordination_number": 4.94, "oxygen_bond_angstrom": 2.264, "share_of_its_oxygens_on_Si": 0.33, "share_of_its_oxygens_on_Hf": 0.67}}, "Si_O_Si_bridges": 40, "oxygens_on_one_Si": 16, "O_O_bonds": 0}, "structure_from_the_learned_potentials": {"cell_angstrom": [10.5, 10.5, 30.0], "elements": "O Si O Si O O Si Si O Si O Si O O O O Si O O O O Si Si O O O Si O O O O O Si O O O O Si O O O O Si O O Si Si Si O O O Si O O Si O O O O O O Si Si O O O O O Si Si Si Si O Hf O O Hf O O O Hf Hf O O O Hf O Hf O Hf O O Hf O O O O Hf O O O O O Hf Hf O O Hf Hf O O Hf Hf O Hf O O Hf O O O O O O O O Hf O Hf O Hf O O O O O O Hf O O O Hf Hf Hf O O O Gd Gd O Gd Gd Dy O O Gd O O O Gd Dy O O O", "tags": "00111000011111000101011110011001010101110110101111110011011000000000001111222222211212111121222212111111212122222222212111122221112212121111211111111111111111111111", "positions_angstrom": [[10.264, 2.8, 5.755], [2.263, 7.018, 7.3], [4.724, 5.491, 12.455], [8.135, 1.746, 11.219], [4.288, 7.53, 10.968], [3.798, 2.827, 8.544], [10.419, 5.594, 7.795], [8.931, 3.667, 6.264], [3.517, 6.931, 6.296], [5.49, 6.509, 11.48], [5.117, 1.561, 10.311], [3.771, 2.382, 10.099], [8.704, 5.683, 13.417], [7.974, 2.98, 14.424], [2.628, 7.058, 8.88], [5.298, 7.05, 8.12], [6.586, 6.3, 8.712], [9.015, 1.173, 12.443], [7.691, 7.498, 8.778], [8.854, 6.677, 11.008], [1.378, 5.684, 7.116], [2.17, 10.382, 17.3], [1.516, 7.872, 15.775], [5.504, 3.462, 14.241], [9.128, 2.673, 10.31], [4.754, 1.205, 6.603], [3.985, 2.627, 6.94], [7.567, 0.702, 10.154], [0.753, 10.452, 11.497], [5.816, 10.239, 8.574], [1.142, 0.468, 6.385], [5.771, 9.756, 11.328], [9.658, 3.0, 8.825], [3.111, 0.304, 12.782], [2.437, 2.69, 6.392], [2.553, 4.527, 13.577], [10.167, 6.987, 8.572], [8.29, 6.96, 12.536], [3.65, 3.542, 11.199], [2.385, 5.581, 18.803], [7.506, 3.908, 5.478], [1.683, 8.272, 10.852], [6.01, 0.229, 10.105], [3.308, 9.922, 7.695], [3.329, 0.407, 16.406], [5.055, 7.336, 6.533], [0.688, 9.395, 10.25], [9.067, 7.517, 9.654], [6.184, 5.788, 10.193], [6.952, 2.553, 12.027], [9.632, 8.949, 10.159], [3.279, 4.772, 12.191], [1.452, 8.335, 6.791], [1.031, 9.946, 8.792], [2.771, 7.138, 10.475], [2.493, 1.437, 10.414], [5.306, 8.948, 6.309], [2.384, 5.777, 11.236], [6.641, 7.211, 12.376], [5.923, 6.235, 5.668], [10.247, 4.506, 8.977], [1.723, 9.815, 7.37], [6.281, 4.722, 6.239], [6.855, 5.044, 7.728], [4.933, 3.802, 6.311], [8.547, 2.899, 7.647], [9.44, 5.187, 6.574], [0.447, 2.175, 8.24], [0.943, 2.064, 6.67], [4.836, 10.209, 7.268], [1.993, 1.035, 11.908], [6.63, 2.461, 13.637], [0.63, 5.369, 20.889], [0.345, 9.446, 18.985], [0.679, 6.367, 24.459], [0.674, 8.809, 24.521], [9.428, 2.421, 24.098], [2.424, 6.416, 22.5], [4.174, 6.366, 24.457], [2.426, 1.169, 22.516], [2.425, 7.662, 24.089], [7.882, 4.104, 19.029], [10.467, 3.921, 15.112], [9.425, 9.141, 22.707], [6.19, 0.047, 18.58], [5.928, 2.421, 24.098], [6.25, 7.713, 18.426], [5.829, 1.054, 20.304], [7.601, 7.749, 20.662], [2.59, 6.706, 20.446], [5.922, 6.42, 22.5], [2.484, 10.254, 18.921], [0.678, 5.004, 22.982], [2.426, 3.887, 22.701], [7.676, 8.809, 24.522], [0.676, 3.566, 24.517], [7.623, 10.435, 20.874], [9.425, 7.665, 24.091], [9.716, 2.817, 19.116], [4.223, 7.708, 20.196], [7.832, 5.244, 20.804], [5.513, 2.637, 17.242], [4.185, 5.216, 20.821], [9.46, 6.703, 20.376], [4.176, 10.255, 22.998], [0.547, 0.231, 20.685], [9.428, 6.417, 22.504], [0.806, 4.271, 19.111], [7.677, 10.257, 23.001], [5.927, 3.891, 22.703], [7.677, 1.124, 24.475], [2.426, 2.419, 24.099], [0.676, 10.256, 22.999], [9.43, 3.887, 22.699], [7.679, 5.003, 22.98], [0.679, 1.122, 24.475], [4.174, 8.807, 24.519], [9.165, 1.328, 20.389], [4.177, 1.121, 24.474], [6.84, 5.99, 15.839], [6.062, 5.015, 18.862], [2.97, 7.153, 15.689], [9.316, 8.103, 18.747], [5.927, 9.145, 22.711], [7.679, 3.566, 24.513], [5.926, 1.173, 22.516], [5.925, 7.663, 24.089], [1.365, 3.61, 17.298], [9.951, 2.659, 13.638], [4.332, 4.97, 16.554], [4.176, 5.003, 22.982], [2.425, 9.142, 22.708], [4.298, 2.182, 19.782], [9.427, 1.168, 22.518], [1.84, 2.879, 20.012], [7.674, 6.368, 24.453], [0.488, 6.607, 15.932], [2.615, 1.127, 20.41], [8.125, 3.836, 17.015], [4.237, 10.467, 20.972], [4.175, 3.564, 24.515], [7.542, 9.062, 19.152], [6.102, 4.097, 16.005], [5.868, 6.554, 20.272], [1.115, 8.916, 14.655], [7.396, 2.442, 20.146], [1.133, 2.162, 12.682], [4.096, 4.019, 18.641], [9.019, 5.589, 15.5], [0.72, 0.585, 17.444], [10.081, 2.37, 16.761], [5.167, 7.231, 16.464], [2.166, 4.972, 15.601], [8.842, 8.31, 13.215], [9.511, 5.406, 18.816], [5.448, 0.566, 16.437], [5.399, 9.09, 15.406], [6.131, 0.979, 14.167], [1.582, 8.777, 17.223], [4.952, 9.809, 13.255], [10.143, 9.904, 13.482], [10.085, 1.192, 14.895], [9.102, 0.08, 18.836], [0.86, 7.905, 20.243]]}, "structure_after_r2SCAN": {"cell_angstrom": [10.5, 10.5, 30.0], "elements": "O Si O Si O O Si Si O Si O Si O O O O Si O O O O Si Si O O O Si O O O O O Si O O O O Si O O O O Si O O Si Si Si O O O Si O O Si O O O O O O Si Si O O O O O Si Si Si Si O Hf O O Hf O O O Hf Hf O O O Hf O Hf O Hf O O Hf O O O O Hf O O O O O Hf Hf O O Hf Hf O O Hf Hf O Hf O O Hf O O O O O O O O Hf O Hf O Hf O O O O O O Hf O O O Hf Hf Hf O O O Gd Gd O Gd Gd Dy O O Gd O O O Gd Dy O O O", "tags": "00111000011111000101011110011001010101110110101111110011011000000000001111222222211212111121222212111111212122222222212111122221112212121111211111111111111111111111", "positions_angstrom": [[10.264, 2.8, 5.755], [2.263, 7.018, 7.3], [4.715, 5.512, 12.455], [8.131, 1.755, 11.164], [4.29, 7.544, 10.985], [3.798, 2.827, 8.544], [10.419, 5.594, 7.795], [8.931, 3.667, 6.264], [3.517, 6.931, 6.296], [5.498, 6.508, 11.475], [5.066, 1.481, 10.353], [3.767, 2.368, 10.089], [8.684, 5.511, 13.317], [7.878, 2.935, 14.424], [2.628, 7.058, 8.88], [5.298, 7.05, 8.12], [6.586, 6.3, 8.712], [8.97, 1.133, 12.392], [7.691, 7.498, 8.778], [8.872, 6.65, 10.991], [1.378, 5.684, 7.116], [2.323, 10.362, 17.108], [1.642, 7.869, 15.63], [5.44, 3.393, 14.153], [9.158, 2.688, 10.318], [4.754, 1.205, 6.603], [3.985, 2.627, 6.94], [7.564, 0.751, 10.072], [0.747, 10.444, 11.49], [5.816, 10.239, 8.574], [1.142, 0.468, 6.385], [5.889, 9.692, 11.29], [9.658, 3.0, 8.825], [3.107, 0.318, 12.725], [2.437, 2.69, 6.392], [2.541, 4.462, 13.505], [10.167, 6.987, 8.572], [8.306, 6.861, 12.522], [3.719, 3.546, 11.169], [2.498, 5.621, 18.619], [7.506, 3.908, 5.478], [1.686, 8.269, 10.849], [6.03, 0.211, 10.091], [3.308, 9.922, 7.695], [3.462, 0.42, 16.205], [5.055, 7.336, 6.533], [0.689, 9.39, 10.244], [9.067, 7.514, 9.649], [6.172, 5.78, 10.188], [6.971, 2.599, 11.959], [9.634, 8.936, 10.187], [3.296, 4.755, 12.148], [1.452, 8.335, 6.791], [1.031, 9.946, 8.792], [2.776, 7.139, 10.469], [2.442, 1.487, 10.4], [5.306, 8.948, 6.309], [2.396, 5.761, 11.201], [6.67, 7.181, 12.365], [5.923, 6.235, 5.668], [10.247, 4.506, 8.977], [1.723, 9.815, 7.37], [6.281, 4.722, 6.239], [6.855, 5.044, 7.728], [4.933, 3.802, 6.311], [8.547, 2.899, 7.647], [9.44, 5.187, 6.574], [0.447, 2.175, 8.24], [0.943, 2.064, 6.67], [4.836, 10.209, 7.268], [1.965, 1.047, 11.888], [6.58, 2.421, 13.54], [0.789, 5.394, 20.717], [0.505, 9.483, 18.822], [0.835, 6.406, 24.271], [0.83, 8.847, 24.333], [9.584, 2.459, 23.91], [2.58, 6.455, 22.313], [4.33, 6.404, 24.27], [2.582, 1.207, 22.329], [2.581, 7.701, 23.902], [8.014, 4.128, 18.903], [10.476, 3.877, 15.012], [9.581, 9.18, 22.52], [6.367, 0.04, 18.436], [6.084, 2.459, 23.91], [6.439, 7.716, 18.309], [5.989, 1.054, 20.131], [7.772, 7.768, 20.515], [2.73, 6.73, 20.259], [6.078, 6.459, 22.312], [2.632, 10.317, 18.734], [0.834, 5.042, 22.795], [2.582, 3.925, 22.513], [7.832, 8.848, 24.335], [0.832, 3.604, 24.329], [7.784, 10.446, 20.706], [9.581, 7.703, 23.903], [9.866, 2.87, 19.046], [4.366, 7.713, 19.988], [7.99, 5.266, 20.651], [5.704, 2.656, 17.141], [4.321, 5.258, 20.66], [9.624, 6.732, 20.202], [4.332, 10.294, 22.811], [0.699, 0.265, 20.505], [9.584, 6.455, 22.316], [0.948, 4.295, 18.948], [7.833, 10.295, 22.813], [6.083, 3.93, 22.516], [7.833, 1.162, 24.288], [2.582, 2.457, 23.911], [0.832, 10.294, 22.812], [9.586, 3.925, 22.511], [7.835, 5.042, 22.792], [0.835, 1.16, 24.287], [4.33, 8.846, 24.331], [9.304, 1.342, 20.224], [4.333, 1.16, 24.286], [6.917, 5.966, 15.71], [6.215, 5.051, 18.737], [3.087, 7.154, 15.438], [9.484, 8.14, 18.603], [6.083, 9.184, 22.523], [7.835, 3.604, 24.326], [6.082, 1.211, 22.329], [6.081, 7.702, 23.902], [1.454, 3.6, 17.154], [9.888, 2.657, 13.555], [4.436, 4.929, 16.403], [4.332, 5.041, 22.794], [2.581, 9.18, 22.52], [4.465, 2.165, 19.627], [9.583, 1.206, 22.33], [2.052, 2.923, 19.805], [7.83, 6.407, 24.266], [0.638, 6.6, 15.848], [2.785, 1.159, 20.232], [8.242, 3.882, 16.91], [4.388, 10.486, 20.8], [4.331, 3.602, 24.327], [7.716, 9.073, 19.009], [6.236, 4.059, 15.84], [6.021, 6.59, 20.107], [1.144, 8.944, 14.573], [7.539, 2.44, 19.973], [1.079, 2.158, 12.655], [4.225, 4.024, 18.509], [9.133, 5.637, 15.418], [0.852, 0.52, 17.228], [10.13, 2.338, 16.668], [5.256, 7.199, 16.373], [2.289, 4.955, 15.512], [8.906, 8.134, 13.322], [9.649, 5.433, 18.66], [5.607, 0.547, 16.283], [5.55, 9.046, 15.315], [6.13, 0.909, 13.99], [1.797, 8.74, 17.094], [4.912, 9.691, 13.171], [10.1, 9.87, 13.428], [10.003, 1.165, 14.793], [9.259, 0.126, 18.658], [1.014, 7.934, 20.077]]}, "notes_on_the_results": {"known_limit": "Where our DFT code holds a lanthanide's 4f shell in the core, it uses pslibrary's PAW files with an added f projector. That projector was set by agreement with VASP, so a repeat in VASP isn't wholly independent. "}, "run_times": ["melt and quench of 2 cells with the learned potential PET-MAD, 64 runs (164 atoms): 1,963 to 4,196 s each on 4 vCPUs (AMD EPYC, Intel Xeon).", "r²SCAN relaxation in VASP, 128 runs (164 atoms): 984 to 3,728 s each on 16 vCPUs (AMD EPYC, Intel Xeon).", "HSE06 single point in VASP, 4 runs (164 atoms): 1,331 to 1,927 s each on 16 vCPUs (AMD EPYC, Intel Xeon)."]}